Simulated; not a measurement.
{"formula": "Nb2PdAl", "space_group": "P4/mmm", "property": "electric field gradients and quadrupole couplings", "method": {"name": "r²SCAN", "program": "our DFT code", "known_error": "In our tests on 74 crystals, 83 quadrupole couplings of various elements lay typically 10% from the measured ones, and within 25% four times in five, though small ones can be far off."}, "notes": ["The gradients are for atoms at rest. Vzz is the tensor's principal value of largest size. A coupling is the size of eQVzz/h, for the isotope's tabulated quadrupole moment Q (Stone, IAEA, INDC(NDS)-0833, 2021).", "The gradient at Pd is what is left of large parts that cancel. In our repeats of gradients over 0.3 × 10²¹ V/m² that passed our other checks, our DFT code's and VASP's sizes differed by over a quarter at 3 of 36 sites of Pd and 12 of 55 of Pt."], "caution": "Some of these results are doubtful; see the notes after them.", "structure": {"cell": {"a": 3.807, "c": 4.5}, "sites": [["Nb", "2e", 0, 0.5, 0.5], ["Pd", "1a", 0, 0, 0], ["Al", "1c", 0.5, 0.5, 0]], "relaxed_in": "r²SCAN", "starting_structure": "a calculated one from the Alexandria database"}, "values": {"sites": {"Nb": {"Vzz_1e21_V_per_m2": 5.59, "asymmetry": 0.98, "isotope": "93Nb", "quadrupole_coupling_size_MHz": 43.3, "highest_NQR_line_MHz": 6.62}, "Pd": {"Vzz_1e21_V_per_m2": -6.43, "asymmetry": 0.0, "isotope": "105Pd", "quadrupole_coupling_size_MHz": 103, "highest_NQR_line_MHz": 30.8}, "Al": {"Vzz_1e21_V_per_m2": -1.99, "asymmetry": 0.0, "Vzz_axis": "along c", "isotope": "27Al", "quadrupole_coupling_size_MHz": 7.05, "highest_NQR_line_MHz": 2.11}}}, "ground_state": {"method": "r²SCAN", "program": "our DFT code", "energy_above_hull_meV_per_atom": 87, "magnetic_order": "none"}, "notes_on_the_results": {"notes": ["By Löwdin's projections, Al's p orbital along the axis of Vzz holds 0.89 electrons, and the two across it 0.77 each on average. These counts move charge from anions to cations, so they compare only between sites with like neighbours, and to about 0.03 electron. In our tests an imbalance of under 0.2 electron followed the gradient poorly.", "At Nb and Pd, a coarser mesh of k-points may change the gradient by up to a quarter, or by 0.04 × 10²¹ V/m² where it is small.", "Where the asymmetry is near 1, Vzz's sign and axis say little."]}, "run_times": {"this_property": ["Our DFT code, r²SCAN single point with electric field gradients (4 atoms, 14,994 k-points): 13 s on 16 vCPUs (Intel Xeon).", "Our DFT code, r²SCAN single point with electric field gradients (4 atoms, 5,850 k-points): 24 s on 4 vCPUs (Intel Xeon).", "Our DFT code, r²SCAN single point (4 atoms, 3,240 k-points): 21 s on 4 vCPUs (Intel Xeon).", "Together these used 6.5 vCPU-minutes."]}}